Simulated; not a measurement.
{"material": "Y₃Si₅ on CdTe(001)", "family": "semiconductors under one contact", "design": {"semiconductor": "CdTe", "face": "(001)", "contact": "Y3Si5"}, "name": "Y₃Si₅ on CdTe(001)", "semiconductor": "CdTe", "semiconductor_face": "(001)", "contact": "Y3Si5", "contact_structure": "AlB₂ type with ordered vacancies", "contact_space_group": "P-62m", "spin": "none, so any magnetic order is left out", "terminating_element": null, "segregated_element": null, "method": "Periodic cells of alternating semiconductor and contact, each with two interfaces and its own orientation of the contact, which takes the strain. The learned potential PET-MAD chose each cell's endings and arrangement. Our DFT code then relaxed all but the semiconductor's middle in r²SCAN (PAW, 480 eV). A barrier joins r²SCAN's Fermi level to the bulk's HSE06 band edges through the electrostatic potential in that middle, with spin–orbit coupling in the valence edge. It and the interface energy are means of the cell's two interfaces. The interface energy is against the bulk semiconductor and the strained contact, whose strain energy is the learned potential's, at the chemical potentials given, which are in the middle of any range that is left free, and against the pure element for any added atoms. That with no reservoir has each cell at the potentials that favour it least, of those that the two crystals allow. A relaxation has settled once its forces are under 0.12 eV/Å and the next step promises under 0.03 eV, or once they are under 0.35 eV/Å and two steps have gained under 0.03 eV.", "check_against_measurements": {"summary": "The calculated electron barriers were compared with 84 published values, for cleanly laid metals and a few silicides on 16 semiconductors, and their difference between two semiconductors under one contact was 0.42 eV off (root mean square), or 0.38 eV without two partly finished cases. Diamond, SiC, GaN and ZnO were then set aside, as their barriers had been 0.6 to 1.2 eV off in separate checks of changing the contact, and on the other eleven it was 0.30 eV off, against 0.58 eV for predicting none, with barriers that were 0.16 eV too low on average, and nearly 0.4 eV on ZnS, ZnTe and CdTe. The difference between two contacts on one III–V crystal was worse than predicting none, and so was that between two nitrides or other such compounds on Si or Ge. On Ge, counting a later comparison, six of the seven contacts that were calculated under 0.35 eV measure 0.49 to 0.60. The ordered alloys, InAs, GaSb, AlSb, AlP, BP, BAs, BeTe, CdSe, the polar faces of CdS, compound contacts on any of these but Si and Ge, hole barriers, interface energies and the effect of changing the face are unchecked.", "properties": {"electron barrier": {"bar": "missed, with an error in a change of 0.42 eV, against a bar of 0.40 and 1.50 for predicting no change, once two partly finished cases are counted", "least_change_taken_as_resolved": "0.45 eV"}}, "failed": {"a barrier's change between two contacts on one III–V crystal": "an error in a change of 0.22 eV, against a bar of 0.40 and 0.17 for predicting no change", "a barrier's change between two nitrides or other such compounds on Si or Ge": "an error in a change of 0.36 eV, against a bar of 0.40 and 0.26 for predicting no change"}}, "notes": ["every interface is clean and at 0 K; the search lets the outer 3 to 4 Å of each crystal mix, which for a reactive metal can take up most or all of the contact, as that may be only 11 Å thick", "the search is short and can miss the lowest arrangement, and the barriers have no image lowering or band bending", "the k-mesh is shifted to leave out the zone's centre, so states at a band's very edge aren't sampled; a negative barrier means that the Fermi level lies in the band, and its size is rough", "VASP supplied the band edges' small steps from the k-mesh to the true extrema, and the spin–orbit shift"], "caution": "Some of these results are doubtful; see the notes after them.", "electron_barrier_eV": 0.15, "hole_barrier_eV": 1.09, "hse06_band_gap_eV": 1.24, "interface_energy_J_per_m2": -0.18, "interface_energy_with_no_reservoir_J_per_m2": 0.53, "values_are": "means over the cells", "cells_without_a_result": 0, "barrier_standard_error_eV": 0.23, "barrier_standard_error_is": "from the difference between a cell's two interfaces", "chemical_potentials_against_the_elements_eV": {"Cd": -0.57, "Te": -0.57, "Y": -0.96, "Si": -0.58}, "cells": [{"contact_face": "(10-10)", "contact_strains_percent": [5.1, -1.2], "area_angstrom2": 86.1, "formula": "Cd28Si29Te32Y23", "electron_barrier_eV": 0.15, "hole_barrier_eV": 1.09, "interface_energy_J_per_m2": -0.18, "rough_electron_barriers_at_the_semiconductors_upper_and_lower_faces_from_the_field_in_its_middle_eV": [0.38, -0.08], "k_mesh": [4, 2, 1], "largest_force_eV_per_angstrom": 0.086, "relaxation_settled": true, "thickest_mixed_layer_angstrom": 2.0, "contact_atoms": 52, "contact_atoms_over_3.6_angstrom_from_the_semiconductors": 35, "structure_from_the_learned_potential": {"lattice_angstrom": [[4.639, 4.639, 0.0], [-9.278, 9.278, 0.0], [-5.344, 0.76, 37.803]], "species": ["Y", "Y", "Y", "Si", "Si", "Si", "Si", "Si", "Si", "Si", "Y", "Y", "Y", "Cd", "Te", "Te", "Te", "Te", "Y", "Cd", "Cd", "Cd", "Te", "Te", "Te", "Te", "Cd", "Cd", "Cd", "Cd", "Te", "Te", "Te", "Te", "Cd", "Cd", "Cd", "Cd", "Te", "Te", "Te", "Te", "Cd", "Cd", "Cd", "Cd", "Te", "Te", "Te", "Te", "Cd", "Cd", "Cd", "Cd", "Te", "Te", "Te", "Te", "Cd", "Cd", "Cd", "Cd", "Te", "Te", "Te", "Te", "Cd", "Cd", "Y", "Cd", "Te", "Te", "Cd", "Te", "Te", "Y", "Y", "Y", "Si", "Si", "Si", "Si", "Si", "Si", "Si", "Y", "Y", "Y", "Y", "Y", "Y", "Si", "Si", "Si", "Si", "Si", "Si", "Y", "Y", "Y", "Si", "Si", "Si", "Si", "Si", "Si", "Si", "Si", "Si", "Y", "Y", "Y"], "cartesian_positions_angstrom": [[-4.619, 8.323, -15.338], [1.689, 2.035, -15.345], [-1.538, 5.077, -15.161], [-4.565, 11.323, -15.313], [1.49, 4.988, -14.993], [-1.678, 8.091, -14.982], [-4.586, 5.151, -14.922], [-1.419, 2.032, -14.896], [-7.555, 8.388, -15.052], [-5.468, 10.48, -13.334], [-2.391, 10.725, -13.376], [-5.309, 13.423, -13.341], [0.707, 7.342, -13.18], [-3.853, 6.861, -12.688], [-2.061, 4.735, -11.807], [-7.506, 8.534, -11.408], [2.154, 5.275, -11.248], [-1.722, 8.726, -11.255], [-4.689, 9.313, -10.703], [-4.17, 4.747, -9.608], [-0.091, 4.63, -9.687], [4.386, 4.62, -9.54], [-4.708, 11.369, -8.304], [0.032, 2.346, -8.094], [-4.598, 7.192, -8.34], [0.043, 6.997, -8.092], [-2.308, 11.582, -6.631], [2.392, 2.307, -6.499], [-2.295, 2.311, -6.479], [-2.356, 6.988, -6.546], [-6.959, 9.278, -4.92], [2.32, 4.639, -4.92], [-2.32, 4.639, -4.92], [-2.32, 9.278, -4.92], [0.0, 9.278, -3.28], [-4.639, 9.278, -3.28], [4.639, 4.639, -3.28], [0.0, 4.639, -3.28], [-4.639, 6.959, -1.64], [-4.639, 11.598, -1.64], [0.0, 2.32, -1.64], [0.0, 6.959, -1.64], [-2.32, 2.32, 0.0], [-2.32, 6.959, 0.0], [-2.32, 11.598, 0.0], [2.32, 2.32, 0.0], [-2.32, 4.639, 1.64], [-2.32, 9.278, 1.64], [-6.959, 9.278, 1.64], [2.32, 4.639, 1.64], [4.639, 4.639, 3.28], [0.0, 4.639, 3.28], [0.0, 9.278, 3.28], [-4.639, 9.278, 3.28], [0.0, 2.32, 4.92], [0.0, 6.959, 4.92], [-4.639, 6.959, 4.92], [-4.639, 11.598, 4.92], [-2.3, 11.55, 6.546], [2.349, 2.33, 6.512], [2.291, 6.962, 6.531], [-2.3, 7.014, 6.646], [2.13, 4.602, 8.187], [-7.006, 9.32, 8.19], [-2.356, 4.55, 8.243], [-2.407, 9.361, 8.248], [-0.124, 0.644, 9.48], [-0.048, 4.0, 9.988], [-0.125, 9.221, 10.225], [-5.759, 9.54, 10.758], [-2.977, 7.04, 10.936], [0.718, 6.535, 11.534], [-1.127, 2.144, 11.916], [-5.016, 13.21, 12.082], [-2.079, 10.726, 12.232], [-7.401, 11.188, 13.126], [-1.624, 5.258, 13.093], [-4.522, 8.18, 13.256], [-4.688, 4.87, 13.29], [-2.057, 7.596, 14.77], [0.986, 4.365, 14.719], [-0.744, 2.717, 14.714], [-5.185, 10.572, 14.913], [-6.888, 8.907, 15.021], [-3.79, 5.914, 15.139], [0.903, 7.379, 15.014], [4.029, 4.342, 15.113], [-2.17, 10.578, 15.293], [-1.402, 5.108, 16.78], [-4.501, 8.257, 16.916], [1.682, 2.031, 16.81], [1.645, 5.081, 16.906], [-1.392, 8.209, 16.979], [-4.512, 11.321, 17.048], [-1.31, 2.132, 17.109], [-4.361, 5.287, 17.408], [-7.453, 8.364, 17.344], [0.816, 7.361, 18.785], [-2.273, 10.448, 18.911], [3.916, 4.278, 18.799], [0.552, 4.002, 18.772], [-2.512, 7.113, 18.833], [-5.625, 10.189, 18.874], [-1.275, 2.178, 20.248], [-4.405, 5.227, 20.483], [-7.488, 8.334, 20.476], [1.673, 5.132, 20.588], [-1.448, 8.183, 20.744], [-4.536, 11.286, 20.74], [-1.417, 5.147, 20.774], [-4.526, 8.186, 20.884], [1.698, 2.04, 20.783]]}, "structure_relaxed_in_r2scan": {"lattice_angstrom": [[4.639, 4.639, 0.0], [-9.278, 9.278, 0.0], [-5.333, 0.769, 37.798]], "species": ["Y", "Y", "Y", "Si", "Si", "Si", "Si", "Si", "Si", "Si", "Y", "Y", "Y", "Cd", "Te", "Te", "Te", "Te", "Y", "Cd", "Cd", "Cd", "Te", "Te", "Te", "Te", "Cd", "Cd", "Cd", "Cd", "Te", "Te", "Te", "Te", "Cd", "Cd", "Cd", "Cd", "Te", "Te", "Te", "Te", "Cd", "Cd", "Cd", "Cd", "Te", "Te", "Te", "Te", "Cd", "Cd", "Cd", "Cd", "Te", "Te", "Te", "Te", "Cd", "Cd", "Cd", "Cd", "Te", "Te", "Te", "Te", "Cd", "Cd", "Y", "Cd", "Te", "Te", "Cd", "Te", "Te", "Y", "Y", "Y", "Si", "Si", "Si", "Si", "Si", "Si", "Si", "Y", "Y", "Y", "Y", "Y", "Y", "Si", "Si", "Si", "Si", "Si", "Si", "Y", "Y", "Y", "Si", "Si", "Si", "Si", "Si", "Si", "Si", "Si", "Si", "Y", "Y", "Y"], "cartesian_positions_angstrom": [[-4.631, 8.339, -15.355], [1.699, 2.02, -15.371], [-1.535, 5.07, -15.177], [-4.581, 11.314, -15.335], [1.485, 4.993, -15.021], [-1.662, 8.102, -15.011], [-4.582, 5.123, -14.946], [-1.417, 2.025, -14.921], [-7.584, 8.362, -15.09], [-5.464, 10.522, -13.352], [-2.427, 10.751, -13.396], [-5.297, 13.413, -13.371], [0.686, 7.316, -13.17], [-3.97, 6.837, -12.583], [-2.038, 4.735, -11.845], [-7.513, 8.524, -11.388], [2.176, 5.282, -11.234], [-1.713, 8.718, -11.288], [-4.705, 9.336, -10.745], [-4.2, 4.764, -9.618], [-0.077, 4.629, -9.724], [4.378, 4.624, -9.534], [-4.714, 11.379, -8.272], [0.024, 2.362, -8.087], [-4.583, 7.201, -8.325], [0.039, 6.992, -8.102], [-2.307, 11.586, -6.648], [2.381, 2.31, -6.505], [-2.31, 2.31, -6.493], [-2.347, 6.989, -6.556], [-6.959, 9.278, -4.92], [2.32, 4.639, -4.92], [-2.32, 4.639, -4.92], [-2.32, 9.278, -4.92], [0.0, 9.278, -3.28], [-4.639, 9.278, -3.28], [4.639, 4.639, -3.28], [0.0, 4.639, -3.28], [-4.639, 6.959, -1.64], [-4.639, 11.598, -1.64], [0.0, 2.32, -1.64], [0.0, 6.959, -1.64], [-2.32, 2.32, 0.0], [-2.32, 6.959, 0.0], [-2.32, 11.598, 0.0], [2.32, 2.32, 0.0], [-2.32, 4.639, 1.64], [-2.32, 9.278, 1.64], [-6.959, 9.278, 1.64], [2.32, 4.639, 1.64], [4.639, 4.639, 3.28], [0.0, 4.639, 3.28], [0.0, 9.278, 3.28], [-4.639, 9.278, 3.28], [0.0, 2.32, 4.92], [0.0, 6.959, 4.92], [-4.639, 6.959, 4.92], [-4.639, 11.598, 4.92], [-2.293, 11.53, 6.529], [2.335, 2.329, 6.503], [2.296, 6.988, 6.529], [-2.308, 7.021, 6.664], [2.029, 4.599, 8.15], [-6.957, 9.306, 8.168], [-2.343, 4.55, 8.239], [-2.426, 9.38, 8.239], [-0.153, 0.11, 9.349], [-0.105, 4.081, 10.121], [-0.129, 9.213, 10.24], [-5.702, 9.56, 10.768], [-2.992, 7.046, 10.894], [0.678, 6.568, 11.563], [-1.158, 2.151, 11.998], [-4.966, 13.271, 12.063], [-2.055, 10.658, 12.24], [-7.419, 11.191, 13.156], [-1.67, 5.289, 13.127], [-4.476, 8.157, 13.282], [-4.61, 4.918, 13.312], [-2.097, 7.558, 14.881], [0.989, 4.354, 14.751], [-0.753, 2.735, 14.783], [-5.189, 10.567, 14.922], [-6.896, 8.912, 15.022], [-3.799, 5.938, 15.203], [0.855, 7.438, 15.085], [4.033, 4.341, 15.143], [-2.14, 10.558, 15.312], [-1.401, 5.118, 16.789], [-4.498, 8.278, 16.908], [1.693, 2.039, 16.81], [1.653, 5.096, 16.911], [-1.399, 8.23, 17.024], [-4.496, 11.326, 17.035], [-1.312, 2.145, 17.143], [-4.378, 5.281, 17.435], [-7.449, 8.373, 17.339], [0.806, 7.342, 18.795], [-2.307, 10.445, 18.917], [3.912, 4.249, 18.802], [0.595, 4.044, 18.782], [-2.496, 7.144, 18.85], [-5.575, 10.24, 18.873], [-1.266, 2.175, 20.228], [-4.398, 5.242, 20.442], [-7.48, 8.329, 20.456], [1.688, 5.15, 20.584], [-1.436, 8.199, 20.725], [-4.523, 11.307, 20.746], [-1.413, 5.154, 20.763], [-4.514, 8.198, 20.882], [1.715, 2.039, 20.787]]}}], "notes_on_the_results": {"notes": ["in cell 1 the two interfaces together are rich in the semiconductor's anions, as the search could choose among a face's endings and add atoms; a real contact with fewer to draw on could have another barrier", "at electron barriers under 0.12 eV the Fermi level is inside r²SCAN's own conduction band, whose electrons may hold the barrier up", "in its cell the two crystals have mixed, so the interface isn't abrupt: the barrier there is that of the mixed layer found, and not of the contact's own crystal and face, and the interface energy includes the heat of that reaction, as far as this thin cell and short search let it go", "the search could add or remove atoms at the chemical potentials given, as if from a reservoir, and the interface energy includes what that gained; had the two crystals been their only source, with pure elements left over, the same cells would give 0.53 J/m², or less if those elements reacted in turn", "the calculated gap is 0.2 to 0.4 eV narrower than the measured one"]}, "run_times": ["structure search with the learned potential PET-MAD (112 atoms): 743 s on 16 vCPUs (AMD EPYC).", "r²SCAN relaxation in our DFT code (112 atoms): 179 s on 16 vCPUs (Intel Xeon).", "r²SCAN single point in our DFT code (112 atoms): 443 s on 16 vCPUs (AMD EPYC)."]}